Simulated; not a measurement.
{"formula": "EuGa", "space_group": "C2/m", "property": "surface energy and work function", "of": {"face": "(1 0 0)", "termination": "Eu, with Eu at 0.53 Å and 2 Ga at 0.79 Å beneath it as cut"}, "method": {"name": "r²SCAN on a slab", "program": "dft", "known_error": "In our r²SCAN tests on four faces of Fe and Ni, work functions were 0.25 to 1.0 eV too low, and Fe's mean surface energy matched measurement; other magnets' are untested."}, "notes": ["The slab was started in the crystal's magnetic order, and no other was tried at the face.", "The surface stress is rough: in our test on one face of a metal, it went from 0.8 to 1.9 N/m with the mesh and the thickness.", "The moments are sizes, for each element's outermost atoms, however deep those lie. Each is within a sphere whose radius is about 0.4 of its atom's shortest bond, so a change in that bond at the face changes the value by that alone.", "The slab is bare and stoichiometric. A learned potential (PET-OMat) chose its cut and starting positions, from which r²SCAN relaxed it. A reconstruction may have been missed, and no other thickness was tried.", "The remaining notes are on the crystal's structure and ground state.", "r²SCAN puts Eu's filled 4f levels too high, which narrows the gap of a compound of divalent Eu or closes it, and its volume can be 5% too small.", "r²SCAN can choose the wrong magnetic order in a metal."], "caution": "The crystal's structure or ground state is in some doubt; see the notes after the results.", "structure": {"cell": {"a": 10.698, "b": 6.975, "c": 5.624, "beta": 100.01}, "sites": [["Eu", "4i", 0.1192, 0, 0.2505], ["Eu", "4i", 0.3303, 0, 0.8107], ["Ga", "8j", 0.0946, 0.3078, 0.6818]], "relaxed_in": "r²SCAN", "starting_structure": "a measured one from the Crystallography Open Database", "slab": {"atoms": 16, "thickness_A": 10.5, "surface_cell": {"a": 5.62, "b": 6.98, "gamma": 90.0}}}, "values": {"surface_energy_J_per_m2": 0.8, "work_function_eV": 2.65, "tensile_surface_stress_averaged_over_directions_N_per_m": 0.4, "outer_atoms_move_out_from_slab_middle_A": {"Eu": -0.16}, "moment_within_spheres_of_topmost_atoms_μB": {"Eu": 6.86}, "their_moment_within_spheres_in_the_crystal_μB": {"Eu": 6.81}}, "ground_state": {"method": "r²SCAN", "program": "dft", "energy_above_hull_meV_per_atom": 0, "magnetic_order": "antiferromagnetic"}, "notes_on_the_results": {"notes": ["The cut breaks 20.4 Eu–Ga (3.30 Å) and 10.2 Eu–Eu (3.54 to 3.63 Å) bonds per nm², for the two new faces together.", "The remaining notes are on the crystal's structure and ground state.", "Its volume ends 6% smaller than in the measured structure from which it began, which is beyond the usual error.", "The crystal's relaxation began in space group P-1 with 8 atoms in the primitive cell, and ended within 0.03 Å of the higher symmetry of space group C2/m."]}, "run_times": {"this_property": ["The learned potential PET-OMat, first guess at the structure, which DFT may not use (16 atoms): 7 s on 4 vCPUs (AMD EPYC).", "The learned potential PET-OMat, screening and relaxations of candidate slabs, 3 runs (at most 96 atoms): from 25 s (1 face) to 4.6 min (12 faces) on 16 vCPUs (AMD EPYC), summing to 6.0 min.", "r²SCAN relaxation in a fixed cell, 3 runs (spin-polarised, cell with vacuum, 5 steps): from 57 s (16 atoms, 42 k-points) to 2.3 min (32 atoms, 24 k-points) on 16 vCPUs, summing to 4.6 min.", "r²SCAN single point, 6 runs (spin-polarised): from 64 s (16 atoms, 600 k-points) to 3.1 min (32 atoms, 48 k-points, cell with vacuum) on 16 vCPUs, summing to 13 min.", "Together these used 6.3 vCPU-hours.", "These runs were for 3 cuts of its faces together."]}}